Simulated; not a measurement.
{"formula": "SrWO4", "space_group": "I4_1/a", "property": "point defect", "of": {"defect": "C on O's site"}, "method": {"name": "r²SCAN supercell at one k-point, searched from several starting structures in PBEsol, corrected for its size, and set against HSE06's band edges", "program": "VASP 6.6.1, with our DFT code for the band edges and the permittivity, and pydefect 0.10.1 for the correction", "known_error": "Twenty-four acceptors' levels were 0.26 eV from measured ones on average, and mostly too deep; formation energies were 0.5 eV off for Schottky and Frenkel pairs, nearly all in halides, and a like calculation of neutral oxygen vacancies was 0.8 eV off."}, "notes": ["Charges from +4 to −2 were calculated, in a supercell of 60 atoms whose images lie 10.5 Å apart. There, at one k-point, VASP relaxed 20 defect structures with PBEsol, and then, with r²SCAN, the best at each charge that the defect held. A relaxation stops, often at its first step in the second functional, once it is predicted to gain under 4 meV more in the first or 8 meV in the second, and that gain is counted. One that runs out of steps may have up to 50 meV left. The size correction (after Kumagai and Oba) uses a static permittivity of 7.6 to 9.2 by axis.", "The band edges are HSE06's, by our DFT code, 6.0 eV apart. Aligned by the mean electrostatic potential, HSE06's valence-band top lies 0.72 eV below r²SCAN's, and its conduction-band bottom 0.44 eV above r²SCAN's, whose gap is 4.89 eV with the supercell's settings. These values leave out spin–orbit coupling, which narrows the ground state's gap by 0.05 eV. Unless it is said below, a deep level stays put while those edges move, so its depth changes by that edge's shift.", "The remaining notes are on the crystal's structure and ground state.", "In a wide-gap oxide of Ti, V, Nb, Ta, Mo or W, the gap in r²SCAN is typically 0 to 15% below the measured edge of absorption, by our tests."], "caution": "Some of these results are doubtful; see the notes after them.", "values": {"stable_charges": null, "transition_levels": null, "formation_energy_with_fermi_level_at_valence_band_top_eV": null, "formation_energy_with_fermi_level_in_mid_gap_eV": null}, "structure": {"origin_choice": 2, "cell": {"a": 5.431, "c": 11.936}, "sites": [["Sr", "4a", 0, 0.25, 0.125], ["W", "4b", 0, 0.25, 0.625], ["O", "16f", 0.1411, 0.015, 0.7076]], "relaxed_in": "r²SCAN", "starting_structure": "a calculated one from the Materials Project"}, "ground_state": {"method": "r²SCAN", "program": "our DFT code", "energy_above_hull_meV_per_atom": 0, "magnetic_order": "none"}, "notes_on_the_results": {"notes": ["The defect's levels aren't settled, since at a charge of +4 the whole cell rearranged. Started from the same rearrangement, the perfect supercell gains nothing that matters in PBEsol, so the rearrangement is the defect's own, and reaches too far for this cell.", "The study goes on without counting those runs of the defect, so none of the numbers below is settled. As the Fermi level rises through the gap, the defect's charge goes from +4 to +3, then +2, then +1, then 0, then −1, then −2. (+4/+3) lies 1.41 eV above the valence-band top and 4.64 eV below the conduction-band bottom. (+3/+2) lies 2.18 eV above the valence-band top and 3.86 eV below the conduction-band bottom. (+2/+1) lies 2.37 eV above the valence-band top and 3.68 eV below the conduction-band bottom. (+1/0) lies 3.16 eV above the valence-band top and 2.89 eV below the conduction-band bottom. (0/−1) lies 3.73 eV above the valence-band top and 2.32 eV below the conduction-band bottom. (−1/−2) lies 4.16 eV above the valence-band top and 1.89 eV below the conduction-band bottom.", "At a charge of −2, it has 2 W at 1.86 to 2.21 Å, where O had 1 W at 1.79 Å, and lies 0.5 Å off the site. At a charge of −1, with one unpaired electron and 50% of the atoms' spin on one C, it has 1 W at 1.89 Å, where O had 1 W at 1.79 Å, and lies 0.5 Å off the site. At a charge of 0, it has 1 O at 1.54 Å and 1 W at 1.94 Å, where O had 1 W at 1.79 Å, and lies 1.1 Å off the site. At a charge of +1, with one unpaired electron and 42% of the atoms' spin on one C, it has 1 O at 1.40 Å, where O had 1 W at 1.79 Å, and lies 1.3 Å off the site. At a charge of +2, it has 1 O at 1.29 Å, where O had 1 W at 1.79 Å, and lies 1.2 Å off the site.", "Formation energy, not settled: 4.58 eV with the Fermi level in mid-gap (−4.40 eV at the valence-band top and 0.51 eV at the conduction-band bottom), under the conditions of growth that favour the defect most, with chemical potentials, counted from the elements at 0 K, of 0.00 eV for C and −3.53 eV for O, in equilibrium with elemental C, solid Sr₇W₄O₁₉ from the Materials Project and solid WC from the Materials Project. Where the energy is below zero, the defect would form until it had moved the Fermi level.", "At a charge of 0 the defect can capture a hole from the valence-band top, which frees 3.16 eV. Its luminescence isn't settled, since its levels aren't, so these numbers are only for information. The atoms then move, by 3.4 amu^½ Å in mass-weighted distance, and give 0.97 eV to phonons, so the emission peaks at 2.19 eV. Of that relaxation, 0.37 eV is the correction for the cell's size, mostly for the ions' polarisation beyond it. The motion and its forces are only those within the cell. By the forces that set off that motion, the phonons' mean energy is 72 meV, and so the Huang–Rhys factor is 13. That makes the band 0.62 eV wide at half its height in the cold, and 0.66 eV at 300 K. The two states' parabolas cross 1.2 eV up, which is the classical barrier to capture without light. Any error in HSE06's gap passes into these energies.", "At a charge of +4 at least one starting structure didn't settle, or rearranged the whole cell, and is left out.", "These further numbers aren't settled. Another state at a charge of +4 isn't counted, since the whole cell rearranged. If it is counted, then by r²SCAN's own states, at +4, +3, +2, +1, 0, −1 and −2, (+4/+3) lies 2.03 eV above the valence-band top.", "No charge more positive than +4 was calculated, though it may reach one, so a level may be missing, and the formation energy too high. Only the nearest neighbours are listed, so longer bonds may be left out."]}, "run_times": {"this_property": ["Our DFT code, r²SCAN single point (12 atoms, 75 k-points): 4 s on 4 vCPUs (AMD EPYC).", "Our DFT code, HSE06 single point with band energies (12 atoms, 32 k-points, bands at 1 k-point): 25 s on 16 vCPUs (AMD EPYC).", "Our DFT code, r²SCAN single point with band energies (12 atoms, 128 k-points, bands at 4 k-points): 10 s on 4 vCPUs (Intel Xeon).", "Our DFT code, r²SCAN DFPT Γ-point phonons, permittivity and Born charges with their ground state (12 atoms, 75 k-points): 3.2 min on 16 vCPUs (AMD EPYC).", "pydefect, finite-size charge corrections, 26 runs: 2 to 3 s each on 4 vCPUs (AMD EPYC), summing to 55 s.", "Its runs, timed or not, include those on the perfect crystal, and any on an element, but not those behind its hull of competing phases."]}}